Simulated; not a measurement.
{"material": "amorphous Sc₀.₈Ga₀.₂O₁.₅ on GaN", "family": "amorphous insulators on GaN and silicon carbide", "design": {"channel": "GaN", "host": "Sc", "guest": "Ga", "share": 0.2, "nitrogen": 0}, "what": "one cell of amorphous Sc₀.₈Ga₀.₂O₁.₅", "formula": "Ga9Sc35O66", "method": "Quenched from the melt with the learned potential PET-MAD, which also gave the vibrations, and relaxed with its cell in r²SCAN (our DFT code). The gap with vibrations is from one snapshot, so its difference from the gap at rest is noisy. A gap is at Γ. It passes over one filled level for every 20 anions, and up to as many empty ones that are spread over fewer than ten atoms. Our DFT code is version 0.2.0, and VASP is version 6.6.1, in our patched build r10. PET-MAD gives forces in two ways, as the gradient of its energy and by a quicker direct prediction, which needn't agree with it. This cell was quenched with the gradient, and the glasses in the method's own check against measurements with the direct forces. The optical permittivity is from r²SCAN in VASP.", "check_against_measurements": {"summary": "Barriers for holes were compared with 18 photoemission values from three groups, mostly of simple oxides on GaN. A change of insulator within one group's values was 0.63 eV off, against 1.03 eV for predicting no change, but among the metal oxides alone it was hardly better than predicting no change. Barriers for electrons failed the same check (1.6 eV off, no better than no change), and oxynitrides, the interface's own dipole and the other properties are unchecked.", "properties": {"barrier for holes": {"bar": "missed, with an error in a change of 0.63 eV, where 0.5 was allowed and predicting no change gives 1.03", "least_change_taken_as_resolved": "0.65 eV"}}, "failed": {"barrier for electrons": "an error in a change of 1.63 eV, against a bar of 0.50 and 1.60 for predicting no change"}}, "known_limit": "Against 12 measured cases on GaN and SiC, ten of this method's conduction edges were within about 0.8 eV, as often high as low. MgO's was about 3 eV too low, and that of an oxide of Al and Ti 1.5 eV too high. So a change in the barrier for electrons between insulators was no better than predicting none.", "caveats": ["By our own rule, a cell is partly crystallised if its cations' strongest Bragg peak is over half a perfect crystal's. Glassy ones have 0.15 to 0.4 of it, and some lie between.", "The hybrid's gaps of these glasses can miss those of real films by about 2 eV either way. Silica's is 9.9 eV against a measured 8.9 (Afanas'ev and Stesmans, 2000), and MgO's barriers on GaN are 2.3 eV for holes and 0.1 for electrons, against a measured 1.2 and 2.8 (Supardan and colleagues, 2019)."], "quench_ps": 14.1, "partly_crystallised": false, "density_g_cm3": 4.064, "optical_permittivity_zz": 4.124, "gap_ev": {"r2scan": 4.143, "hse06": 5.24, "dielectric_dependent_pbe0": 5.916, "dielectric_dependent_pbe0_with_vibrations": 5.725}, "cations": {"Ga": {"anions_around": 4.444, "median_bond_angstrom": 1.871}, "Sc": {"anions_around": 6.086, "median_bond_angstrom": 2.118}}, "largest_force_left_ev_angstrom": 0.032, "structure_from_learned_potential": {"lattice_angstrom": [[11.02, 0.0, 0.0], [0.0, 11.02, 0.0], [0.0, 0.0, 11.02]], "sites_fractional": [["O", 0.7131, 0.7114, 0.5795], ["O", 0.4419, 0.6738, 0.3274], ["O", 0.8793, 0.9137, 0.8391], ["Sc", 0.9, 0.4663, 0.5376], ["O", 0.3236, 0.0175, 0.3851], ["Ga", 0.6484, 0.4303, 0.1186], ["O", 0.9738, 0.6328, 0.5459], ["O", 0.5226, 0.5693, 0.5725], ["O", 0.5949, 0.9829, 0.3296], ["Sc", 0.0818, 0.5515, 0.194], ["O", 0.3154, 0.935, 0.9958], ["Ga", 0.6801, 0.3929, 0.3738], ["O", 0.412, 0.6873, 0.0282], ["O", 0.9001, 0.9061, 0.1068], ["Sc", 0.3857, 0.2899, 0.0883], ["O", 0.3753, 0.8559, 0.2104], ["Ga", 0.3839, 0.0151, 0.6959], ["Sc", 0.5699, 0.1437, 0.2424], ["Sc", 0.0536, 0.6765, 0.9339], ["Sc", 0.8952, 0.0264, 0.5067], ["Sc", 0.0387, 0.9343, 0.7324], ["O", 0.7375, 0.1068, 0.1878], ["O", 0.2538, 0.3205, 0.6994], ["Sc", 0.7999, 0.7716, 0.741], ["O", 0.9676, 0.672, 0.292], ["O", 0.9676, 0.1416, 0.3824], ["O", 0.7709, 0.5569, 0.4096], ["O", 0.134, 0.7802, 0.7933], ["O", 0.8268, 0.4532, 0.7319], ["O", 0.6167, 0.8732, 0.0827], ["O", 0.5684, 0.4831, 0.2884], ["Sc", 0.031, 0.8472, 0.2282], ["O", 0.374, 0.2131, 0.2608], ["O", 0.646, 0.8814, 0.7638], ["O", 0.1387, 0.7278, 0.1024], ["O", 0.3382, 0.4618, 0.1307], ["Sc", 0.8119, 0.5982, 0.2237], ["Sc", 0.3479, 0.8302, 0.3975], ["Sc", 0.3793, 0.503, 0.303], ["O", 0.9063, 0.6605, 0.8392], ["Sc", 0.7466, 0.9254, 0.2194], ["O", 0.2208, 0.0493, 0.7217], ["O", 0.4379, 0.3725, 0.9238], ["O", 0.0785, 0.0009, 0.5527], ["O", 0.7013, 0.2187, 0.7336], ["Sc", 0.8857, 0.2777, 0.7699], ["O", 0.7347, 0.3766, 0.9655], ["Sc", 0.354, 0.5346, 0.9462], ["Sc", 0.3765, 0.4592, 0.6303], ["O", 0.579, 0.2421, 0.4105], ["O", 0.4013, 0.857, 0.748], ["O", 0.4255, 0.103, 0.8347], ["O", 0.7821, 0.3836, 0.2314], ["Sc", 0.2446, 0.0734, 0.9074], ["Ga", 0.5824, 0.9747, 0.4932], ["O", 0.9931, 0.4095, 0.3902], ["Sc", 0.5991, 0.6591, 0.4299], ["Sc", 0.1364, 0.0406, 0.3897], ["Ga", 0.2916, 0.7924, 0.0791], ["O", 0.5137, 0.8249, 0.5133], ["O", 0.9478, 0.1836, 0.0978], ["O", 0.8827, 0.9003, 0.3596], ["Sc", 0.9436, 0.2753, 0.2657], ["Sc", 0.3776, 0.202, 0.4381], ["O", 0.639, 0.1025, 0.9261], ["Sc", 0.758, 0.2049, 0.037], ["O", 0.4726, 0.0881, 0.573], ["O", 0.0361, 0.3212, 0.8726], ["O", 0.0729, 0.3744, 0.1642], ["Sc", 0.1601, 0.3953, 0.4677], ["Sc", 0.1166, 0.1766, 0.6333], ["O", 0.079, 0.0147, 0.9047], ["O", 0.4624, 0.0893, 0.095], ["Ga", 0.2776, 0.7395, 0.7207], ["O", 0.6974, 0.7414, 0.2821], ["O", 0.1358, 0.0016, 0.208], ["O", 0.1729, 0.5415, 0.9077], ["Sc", 0.1299, 0.4333, 0.7547], ["Ga", 0.9358, 0.0129, 0.9839], ["Sc", 0.8573, 0.7425, 0.4628], ["Ga", 0.6383, 0.2231, 0.5749], ["Sc", 0.3152, 0.0318, 0.1898], ["Sc", 0.7503, 0.0389, 0.7767], ["O", 0.8969, 0.863, 0.6097], ["O", 0.7377, 0.3608, 0.5291], ["O", 0.8562, 0.1404, 0.8989], ["Sc", 0.1356, 0.6706, 0.4724], ["Sc", 0.5445, 0.7309, 0.1573], ["O", 0.6571, 0.6218, 0.7992], ["O", 0.1938, 0.209, 0.4699], ["Sc", 0.5417, 0.7407, 0.6922], ["O", 0.2744, 0.7537, 0.5549], ["O", 0.1934, 0.5256, 0.5962], ["O", 0.5259, 0.3467, 0.674], ["O", 0.5745, 0.2859, 0.1171], ["Ga", 0.0724, 0.2749, 0.029], ["Sc", 0.516, 0.9747, 0.9665], ["O", 0.2287, 0.2065, 0.0298], ["O", 0.9361, 0.1197, 0.6785], ["O", 0.1977, 0.5478, 0.3439], ["Sc", 0.7894, 0.5492, 0.9198], ["O", 0.3763, 0.6069, 0.7655], ["O", 0.0206, 0.346, 0.6255], ["Sc", 0.6565, 0.4849, 0.6727], ["Sc", 0.5413, 0.2476, 0.8386], ["O", 0.6732, 0.5915, 0.0823], ["O", 0.9311, 0.5784, 0.0691], ["O", 0.7131, 0.0588, 0.5599], ["O", 0.1554, 0.8254, 0.3686], ["O", 0.3543, 0.3916, 0.4542]]}, "structure_after_r2scan": {"lattice_angstrom": [[11.139, 0.148, 0.019], [0.148, 10.952, 0.036], [0.019, 0.036, 10.91]], "sites_fractional": [["O", 0.7123, 0.7303, 0.5743], ["O", 0.4436, 0.6729, 0.335], ["O", 0.8814, 0.9159, 0.8353], ["Sc", 0.8961, 0.4673, 0.5341], ["O", 0.322, 0.018, 0.3852], ["Ga", 0.6462, 0.4314, 0.119], ["O", 0.9706, 0.6303, 0.5449], ["O", 0.5342, 0.5657, 0.581], ["O", 0.5982, 0.9816, 0.3309], ["Sc", 0.0783, 0.5474, 0.2018], ["O", 0.316, 0.933, 0.9981], ["Ga", 0.6767, 0.3905, 0.3733], ["O", 0.4121, 0.6829, 0.0334], ["O", 0.9032, 0.905, 0.103], ["Sc", 0.3856, 0.2877, 0.0868], ["O", 0.3755, 0.8543, 0.2126], ["Ga", 0.384, 0.0098, 0.6929], ["Sc", 0.5691, 0.1417, 0.2405], ["Sc", 0.0524, 0.6779, 0.9377], ["Sc", 0.8958, 0.0302, 0.5051], ["Sc", 0.0383, 0.9354, 0.7316], ["O", 0.7357, 0.1039, 0.183], ["O", 0.2536, 0.321, 0.6982], ["Sc", 0.8054, 0.7742, 0.7383], ["O", 0.9629, 0.6769, 0.2931], ["O", 0.9685, 0.1456, 0.3816], ["O", 0.7671, 0.5555, 0.4107], ["O", 0.1361, 0.7814, 0.7985], ["O", 0.8305, 0.4535, 0.7264], ["O", 0.6165, 0.8704, 0.082], ["O", 0.566, 0.4795, 0.2823], ["Sc", 0.0322, 0.8482, 0.2286], ["O", 0.3775, 0.2125, 0.2605], ["O", 0.6471, 0.8827, 0.7704], ["O", 0.1398, 0.7263, 0.1058], ["O", 0.336, 0.4594, 0.1318], ["Sc", 0.8116, 0.598, 0.2256], ["Sc", 0.3467, 0.8298, 0.4017], ["Sc", 0.3783, 0.5048, 0.3038], ["O", 0.9091, 0.6594, 0.8391], ["Sc", 0.7477, 0.9227, 0.2157], ["O", 0.2227, 0.0467, 0.7172], ["O", 0.4342, 0.3705, 0.9199], ["O", 0.0774, 0.0036, 0.5516], ["O", 0.7003, 0.2281, 0.735], ["Sc", 0.8856, 0.2774, 0.7696], ["O", 0.7371, 0.3813, 0.9645], ["Sc", 0.3497, 0.5336, 0.9489], ["Sc", 0.3753, 0.4599, 0.6309], ["O", 0.5781, 0.2413, 0.4084], ["O", 0.4045, 0.8535, 0.7551], ["O", 0.4225, 0.0978, 0.833], ["O", 0.7806, 0.3805, 0.2311], ["Sc", 0.2441, 0.0697, 0.9045], ["Ga", 0.585, 0.9709, 0.4958], ["O", 0.9952, 0.4189, 0.3789], ["Sc", 0.601, 0.6617, 0.4364], ["Sc", 0.1372, 0.0419, 0.3879], ["Ga", 0.2909, 0.7902, 0.0829], ["O", 0.5081, 0.8265, 0.5171], ["O", 0.9502, 0.1815, 0.0949], ["O", 0.8818, 0.9057, 0.3571], ["Sc", 0.945, 0.2787, 0.2621], ["Sc", 0.3766, 0.2013, 0.439], ["O", 0.6361, 0.1025, 0.9227], ["Sc", 0.7518, 0.2066, 0.0344], ["O", 0.473, 0.0854, 0.5728], ["O", 0.0379, 0.3153, 0.8678], ["O", 0.0757, 0.371, 0.1606], ["Sc", 0.1583, 0.399, 0.4678], ["Sc", 0.1162, 0.1782, 0.6314], ["O", 0.0778, 0.0211, 0.9011], ["O", 0.4634, 0.0871, 0.0928], ["Ga", 0.2807, 0.7412, 0.7271], ["O", 0.6982, 0.7424, 0.2844], ["O", 0.1369, 0.002, 0.2051], ["O", 0.1702, 0.5397, 0.9082], ["Sc", 0.1283, 0.4353, 0.7536], ["Ga", 0.9412, 0.0223, 0.9903], ["Sc", 0.8568, 0.7473, 0.4587], ["Ga", 0.6364, 0.2216, 0.5734], ["Sc", 0.3157, 0.0327, 0.1873], ["Sc", 0.7498, 0.0407, 0.7784], ["O", 0.9041, 0.8629, 0.6063], ["O", 0.7368, 0.3568, 0.528], ["O", 0.8527, 0.141, 0.8984], ["Sc", 0.134, 0.6751, 0.4795], ["Sc", 0.544, 0.7311, 0.1609], ["O", 0.6621, 0.6199, 0.7985], ["O", 0.1935, 0.2115, 0.4667], ["Sc", 0.5488, 0.7398, 0.6976], ["O", 0.272, 0.7575, 0.5607], ["O", 0.1943, 0.5291, 0.5981], ["O", 0.5175, 0.3365, 0.6674], ["O", 0.5748, 0.2859, 0.1112], ["Ga", 0.0754, 0.271, 0.0263], ["Sc", 0.518, 0.9708, 0.9615], ["O", 0.2315, 0.2014, 0.0309], ["O", 0.935, 0.1236, 0.6756], ["O", 0.1974, 0.5532, 0.3458], ["Sc", 0.7923, 0.5528, 0.9243], ["O", 0.3754, 0.6032, 0.7682], ["O", 0.025, 0.3497, 0.6178], ["Sc", 0.6556, 0.4672, 0.6857], ["Sc", 0.5318, 0.241, 0.8341], ["O", 0.675, 0.5934, 0.0845], ["O", 0.9304, 0.5782, 0.0724], ["O", 0.7121, 0.0569, 0.5639], ["O", 0.1541, 0.828, 0.3713], ["O", 0.3527, 0.3928, 0.4544]]}, "run_times": ["r²SCAN and HSE06 on the channel's crystal in our DFT code (4 atoms): 11 s on 16 vCPUs (Intel Xeon).", "melt and quench of the insulator on the channel with PET-MAD, 10 runs (292 atoms): 1,107 to 1,439 s each on 16 vCPUs (AMD EPYC).", "r²SCAN relaxation of the stack in our DFT code, 10 runs (382 atoms): 378 to 1,199 s each on 16 vCPUs (Intel Xeon).", "melt, quench and vibrations of the glass with PET-MAD, on its energy's gradient, 6 runs (110 atoms): 4,109 to 4,244 s each on 4 vCPUs (AMD EPYC).", "r²SCAN relaxation of the glass in our DFT code, 6 runs (110 atoms): 87 to 909 s each on 16 vCPUs (AMD EPYC, Intel Xeon).", "levels of the glass in our DFT code, once with HSE06 and twice with dielectric-dependent PBE0, 6 runs (110 atoms): 271 to 632 s each on 16 vCPUs (AMD EPYC)."]}